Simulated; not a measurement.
{"formula": "CdPoAt", "space_group": "C2/m", "property": "orbital make-up of the electronic states", "method": {"name": "r²SCAN+rVV10, with Löwdin's projections of the states", "program": "our DFT code", "known_error": "In our tests on 61 crystals, our DFT code and VASP agreed within 0.05 eV on a centre and 1 point on a share nine times in ten, but another choice of orbitals often changes a share by 10 to 60% of itself, and typically moves a centre by 0.1 eV, or by 0.3 for an early metal's d and 0.7 for a metal's p."}, "notes": ["Our DFT code projects the states on free atoms' orbitals, made orthogonal by Löwdin's method, and our own script averages over energy, so counts and shares are approximate.", "A shell's centre is the mean energy of the middle 80% of its filled states, over all its element's atoms, and its marks are the means around their 10% and 90% points. Its count includes its share of the bonds, so a formally empty shell has one too.", "In our tests against measurement (in arXiv:1505.05245 and arXiv:2007.11150), r²SCAN put the d states of Zn and Cd 1.6 to 3.2 eV too high.", "Energies are from the valence-band top, and states are counted down to −17 eV. A shell may have gaps between its marks, so its centre is a mean and needn't be a level. Weight in a distant band can pull a mark far out, and the centre too.", "The shares of the highest filled and the lowest empty state are means over any states that are degenerate with them. Those within 0.3 eV can differ, since a flatter band nearby can outweigh that state.", "The rest of the states lies in shells that aren't named, such as most elements' outer s, or in no orbital, as between the atoms. At the lowest empty state it is so large that the named shells are a poor description. Most metals' empty p shells aren't projected on, so their neighbours' counts and shares take in part of that weight.", "These states are calculated without spin–orbit coupling, which would split At 6p and Po 6p, and could mix or swap the make-up of the band edges.", "The remaining notes are on the crystal's structure and ground state.", "Nearly all the compounds of At and Po from which the hull is built are copies of like elements' compounds, so a missing competing phase is likelier than usual.", "Spin–orbit coupling, left out unless a result names it, is strong in At. In our r²SCAN tests it raised four astatides' formation energies by 0.2 eV per At atom, lowered KAtF₄'s by as much, and narrowed the astatides' gaps by up to 0.9 eV.", "The ground state's two gaps alone don't show whether spin–orbit coupling has inverted the bands.", "Without spin–orbit coupling, the gap in r²SCAN+rVV10 of a compound of Pb, Bi or Po can be far wider than the real one, as it is in PbTe and Bi₂Te₃.", "With spin–orbit coupling a gap in r²SCAN+rVV10 is usually too narrow, unless the bands are inverted, so it needn't be nearer the real one than the gap without."], "structure": {"cell": {"a": 13.13, "b": 4.581, "c": 8.003, "beta": 96.28}, "sites": [["Cd", "4i", 0.0652, 0, 0.2865], ["Po", "4i", 0.3925, 0, 0.9165], ["At", "4i", 0.151, 0, 0.6411]], "relaxed_in": "r²SCAN+rVV10", "starting_structure": "a guess, made by putting other elements into another crystal's structure, with its cell estimated from like compounds, by learned potentials and a fit to DFT's volumes"}, "values": {"filled_shells": {"Cd 4d": {"electrons_per_atom": 10.0, "centre_eV": -8.66, "lower_mark_eV": -8.8, "upper_mark_eV": -8.5}, "Po 6p": {"electrons_per_atom": 4.4, "centre_eV": -2.23, "lower_mark_eV": -4.5, "upper_mark_eV": -0.8}, "At 6p": {"electrons_per_atom": 5.5, "centre_eV": -2.26, "lower_mark_eV": -4.3, "upper_mark_eV": -1.1}}, "shares_within_0.3_eV_of_the_valence_band_top_percent": {"Po 6p": 84, "At 6p": 9, "Cd 4d": 2, "the rest": 5}, "shares_within_0.3_eV_of_the_conduction_band_bottom_percent": {"Po 6p": 61, "At 6p": 4, "the rest": 34}, "shares_of_the_highest_filled_state_percent": {"Po 6p": 86, "At 6p": 9, "Cd 4d": 2, "the rest": 3}, "shares_of_the_lowest_empty_state_percent": {"Po 6p": 57, "At 6p": 1, "the rest": 41}}, "ground_state": {"method": "r²SCAN+rVV10", "program": "our DFT code", "energy_above_hull_meV_per_atom": 25, "magnetic_order": "none"}, "run_times": {"this_property": ["Our DFT code, r²SCAN+rVV10 single point with density of states (6 atoms, 196 k-points, 1,183-point k-mesh for the density of states): 59 s on 16 vCPUs (Intel Xeon)."]}}